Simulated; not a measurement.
{"formula": "Ba5Se4S", "space_group": "Immm", "property": "point defect", "of": {"defect": "Se vacancy", "site": ["Se", "4j", 0.5, 0, 0.3016]}, "method": {"name": "HSE06 supercell at one k-point, with the atoms held where r²SCAN+rVV10 left them after a search in PBEsol, and corrected for its size", "program": "VASP 6.6.1, with our DFT code for the band gap and the permittivities, and pydefect 0.10.1 for the correction", "known_error": "Seven anion vacancies' levels were 0.5 eV from measured ones on average."}, "notes": ["The remaining notes are on the crystal's structure and ground state.", "The gap in r²SCAN+rVV10 is typically 20 to 30% too narrow, by our tests."], "caution": "Some of these results are doubtful; see the notes after them.", "values": {"host_band_gap_eV": 2.84, "stable_charges": [2, 1, 0], "further_charges_may_be_stable": true, "transition_levels": [{"charges": "+2/+1", "above_valence_band_eV": 1.72, "below_conduction_band_eV": 1.12}, {"charges": "+1/0", "above_valence_band_eV": 2.78, "below_conduction_band_eV": 0.06}]}, "structure": {"cell": {"a": 4.64, "b": 6.57, "c": 23.216}, "sites": [["Ba", "2a", 0, 0, 0], ["Ba", "4i", 0, 0, 0.2007], ["Ba", "4i", 0, 0, 0.4036], ["Se", "4j", 0.5, 0, 0.0996], ["Se", "4j", 0.5, 0, 0.3016], ["S", "2d", 0.5, 0, 0.5]], "relaxed_in": "r²SCAN+rVV10", "starting_structure": "a calculated one from the Alexandria database"}, "ground_state": {"method": "r²SCAN+rVV10", "program": "our DFT code", "energy_above_hull_meV_per_atom": 4, "magnetic_order": "none"}, "notes_on_the_results": {"notes": ["Charges from +2 to 0 were calculated, in a supercell of 50 atoms whose images lie 11.4 Å apart. There, at one mean-value k-point, away from Γ, VASP relaxed six defect structures with PBEsol, and then, with r²SCAN+rVV10, the best at each charge that the defect held. A relaxation stops, often at its first step in the second functional, once it is predicted to gain under 4 meV more in the first or 8 meV in the second, and that gain is counted. One that runs out of steps may have up to 50 meV left. The size correction (after Kumagai and Oba) uses a static permittivity of 12.1 to 12.5 by axis. Of two sites it is on the one that is lowest at a charge of +2, by 0.12 eV in PBEsol. Its other charges were started only there, and on another site its levels may differ.", "VASP then ran HSE06 on three of the defect's structures and on the perfect cell, with the atoms held. Those are the states that were stable in r²SCAN or might become so, and the hybrid hasn't tested any other charge. The valence-band top is the perfect cell's highest level, moved by r²SCAN's step from its k-point to the true top, and the gap of 2.8 eV is HSE06's by our DFT code.", "As the Fermi level rises through the gap, the defect's charge goes from +2 to +1, then 0. (+2/+1) lies 1.72 eV above the valence-band top and 1.12 eV below the conduction-band bottom. (+1/0) lies 2.78 eV above the valence-band top and 0.06 eV below the conduction-band bottom. No negative state was found to be stable in the gap.", "Counting from the valence-band top, the study from r²SCAN+rVV10's energies, in the same gap, has (+2/+1) at 1.55 eV; (+1/0) at 2.77 eV.", "At a charge of +2, its 6 nearest Ba (at first 3.29 to 3.31 Å away) move about 0.2 Å outwards. At a charge of +1, with one unpaired electron and 74% of the atoms' spin on six Ba, its 6 nearest Ba (at first 3.29 to 3.31 Å away) move about 0.05 Å outwards. At a charge of 0, its 6 nearest Ba (at first 3.29 to 3.31 Å away) move by under 0.05 Å on average.", "No run was made at a negative charge, since the search stops where PBEsol shows no level of the defect's own for more electrons, so such a state isn't ruled out.", "HSE06 often makes so wide a gap too narrow, by a few tenths of an eV or, in the widest, by over 2 eV, so levels may lie further from one edge or both than is given, and one just inside the true gap may be missed."]}, "run_times": {"this_property": ["Our DFT code, r²SCAN single point, 2 runs (10 atoms): 9 s (25 k-points) and 16 s (120 k-points) on 4 vCPUs (AMD EPYC).", "Our DFT code, r²SCAN single point with band energies, 2 runs (10 atoms, 25 k-points): 10 s (bands at 13 k-points) and 20 s (bands at 59 k-points) on 4 vCPUs (AMD EPYC).", "Our DFT code, HSE06 single point with band energies (10 atoms, 25 k-points, bands at 4 k-points): 1.9 min on 16 vCPUs (Intel Xeon).", "Our DFT code, r²SCAN single point with band energies (10 atoms, 64 k-points, bands at 4 k-points): 31 s on 4 vCPUs (Intel Xeon).", "Our DFT code, r²SCAN DFPT Γ-point phonons, permittivity and Born charges with their ground state (10 atoms, 40 k-points, further k-points of its own for the field's response): 61 s on 16 vCPUs (Intel Xeon).", "pydefect, finite-size charge corrections, 8 runs: 2 to 3 s each on 4 vCPUs, summing to 20 s.", "Its runs, timed or not, include those on the perfect crystal, and the semilocal search for the defect's structures."]}}